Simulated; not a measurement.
{"formula": "Y3Sc3CoIn2", "space_group": "P-62m", "property": "a calculation that gave no result", "of": {"calculation": "magnetocrystalline anisotropy", "settings": {"functional": "r2SCAN", "self-consistent": false}}, "method": {"name": "magnetocrystalline anisotropy, for the crystal as relaxed in r²SCAN", "program": "dft"}, "notes": ["The remaining notes are on the crystal's structure and ground state.", "r²SCAN puts the magnetic metals Cr, Fe and Co too low in energy beside many of their compounds, so one that has been made can seem unstable, most of all where that element is among its competing phases.", "r²SCAN can give a metal moments that are too large, or that the real one lacks, and can choose the wrong order."], "structure": {"cell": {"a": 8.333, "c": 3.735}, "sites": [["Y", "3f", 0.3936, 0, 0], ["Sc", "3g", 0.7728, 0, 0.5], ["Co", "1a", 0, 0, 0], ["In", "2d", "1/3", "2/3", 0.5]], "relaxed_in": "r²SCAN", "starting_structure": "a calculated one from the Alexandria database"}, "ground_state": {"method": "r²SCAN", "program": "dft", "energy_above_hull_meV_per_atom": 32, "magnetic_order": "ferromagnetic"}, "notes_on_the_results": {"notes": ["The anisotropy is not settled, since the spins' response to spin–orbit coupling could not be solved."]}, "run_times": {"this_calculation": ["r²SCAN single point with force-theorem magnetic anisotropy, 2 runs (9 atoms, 250 k-points, spin-polarised): 3.5 to 4.8 min each on 4 vCPUs (AMD EPYC).", "pymatgen, Ewald sums of magnetic dipoles: 1 s on 4 vCPUs (Intel Xeon).", "r²SCAN single point with force-theorem magnetic anisotropy, stopped by an error (9 atoms, 250 k-points, 2,000-point k-mesh for the non-self-consistent bands, spin-polarised): 4.7 min on 16 vCPUs (AMD EPYC).", "Together these used 1.8 vCPU-hours."]}}